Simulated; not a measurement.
{"material": "amorphous Co₆₂P₂₄Si₁₄", "nominal_atomic_percent": {"Co": 62.0, "P": 24.0, "Si": 14.0}, "how_its_cells_were_made": "The learned potential PET-OMat-S 1.0 cooled 4 melts of about 100 atoms (starting temperature 1500 to 1800 K) at 17 to 19 K/ps, with its pressure corrected to DFT's, to 45% of their starting temperature, and then to 300 K in a few ps. VASP, in r²SCAN at one k-point, with collinear spin from a ferromagnetic start, then relaxed each glass's atoms and volume at 0 K. So fast a quench leaves more disorder than a real glass has, and the composition may really crystallise or unmix.", "cell": "Number 2 of 4. One cell's values scatter about the glass's.", "atoms_in_the_cell": {"Co": 62, "P": 24, "Si": 14}, "structure": {"method": "A learned potential's quench, relaxed in r²SCAN by VASP.", "cubic_cell_side_angstrom": 10.339, "positions_angstrom": {"Co": [[3.14, 8.9, 4.51], [7.63, 4.27, 1.09], [4.06, 3.1, 0.39], [8.34, 9.95, 7.59], [2.58, 4.17, 4.91], [9.43, 9.09, 5.47], [3.07, 10.3, 6.7], [9.58, 6.59, 0.07], [7.77, 10.25, 10.13], [5.83, 6.95, 8.52], [10.09, 8.98, 9.53], [8.2, 5.64, 8.41], [7.44, 9.34, 2.26], [3.9, 5.41, 9.63], [7.8, 7.57, 6.9], [4.46, 9.1, 8.63], [6.12, 0.82, 8.46], [8.16, 2.04, 7.65], [10.28, 5.16, 4.31], [0.51, 10.09, 7.42], [4.27, 7.02, 3.38], [5.23, 9.83, 5.13], [5.86, 2.98, 7.02], [7.04, 1.27, 5.49], [1.18, 0.65, 9.91], [8.08, 5.35, 5.47], [9.09, 2.91, 5.2], [0.43, 5.41, 8.47], [7.94, 6.69, 1.93], [3.38, 2.52, 6.63], [4.91, 9.47, 2.55], [7.7, 7.64, 4.3], [1.18, 1.34, 5.48], [7.09, 2.66, 3.22], [2.49, 2.22, 3.11], [0.92, 3.56, 6.61], [2.86, 7.08, 8.16], [3.22, 9.38, 0.45], [3.59, 1.13, 9.03], [1.35, 2.86, 0.61], [4.76, 2.92, 4.53], [4.21, 4.96, 7.19], [8.83, 0.79, 3.69], [2.32, 3.72, 8.7], [5.63, 7.08, 5.61], [6.33, 5.13, 3.5], [2.84, 6.64, 1.28], [5.39, 5.97, 1.26], [3.07, 6.7, 5.63], [6.12, 4.5, 9.17], [3.85, 4.5, 2.67], [1.31, 4.46, 2.44], [1.13, 10.08, 3.41], [0.81, 7.68, 4.13], [0.81, 7.52, 6.78], [4.83, 1.7, 2.34], [9.55, 3.05, 2.44], [6.42, 2.21, 0.03], [6.2, 8.26, 0.34], [0.84, 8.27, 1.46], [10.21, 2.88, 8.94], [9.68, 10.28, 1.4]], "P": [[5.02, 1.02, 6.65], [7.18, 9.19, 5.7], [0.74, 3.11, 4.23], [4.14, 8.3, 6.61], [4.45, 3.21, 8.63], [1.33, 9.36, 5.55], [6.39, 0.56, 3.45], [6.67, 8.98, 8.58], [7.19, 6.2, 10.25], [8.06, 3.46, 9.32], [4.23, 7.46, 10.11], [6.15, 7.62, 2.72], [9.29, 0.9, 5.97], [0.7, 1.42, 2.05], [5.67, 3.66, 1.8], [1.98, 5.37, 6.95], [9.55, 7.33, 8.21], [2.58, 4.57, 0.73], [9.48, 0.81, 9.17], [2.77, 8.62, 2.43], [9.59, 6.87, 5.46], [6.9, 3.57, 5.22], [8.46, 4.91, 3.16], [8.67, 8.45, 0.72]], "Si": [[0.01, 6.33, 2.27], [1.6, 1.68, 7.81], [3.44, 0.85, 4.49], [9.43, 8.83, 3.18], [3.02, 1.18, 1.03], [2.24, 6.07, 3.62], [1.39, 7.11, 9.88], [6.46, 5.39, 6.98], [5.34, 0.16, 0.38], [10.01, 4.36, 0.39], [4.57, 5.22, 4.87], [8.02, 1.51, 1.48], [2.13, 9.24, 8.74], [9.23, 4.11, 7.15]]}}, "density": {"method": "The volume that VASP's r²SCAN gave after the learned potential's quench.", "known_error": "Against 31 measured amorphous metals it was 3% high on average, and its root-mean-square error in a change was 9%.", "g_per_cm3": 7.2}}